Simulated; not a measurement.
{"formula": "FeNi3Cu", "space_group": "P2_1/m", "property": "magnetocrystalline anisotropy and orbital moments", "method": {"name": "r²SCAN with spin–orbit coupling, in the projected form, by second variation, summed by tetrahedra", "program": "dft", "known_error": "On 20 ferromagnetic metals in our tests, given their measured structures and orders, it had the measured easy direction for 16 and the anisotropy constant within a factor of two for 10, but another order can reverse its sign. r²SCAN has no unique form for spins that can tilt. On 60 random magnets with small cells, in the DFT code but with smearing, older PAW data and coarser k-meshes, the spin–orbit part in its multicollinear form, which we trust less, differed from the projected form's by a median of 21%, and had the other sign for 6. In the projected form, second variation came within 10% of self-consistent runs for 56 of the 58 of those that had both."}, "notes": ["The anisotropy is for 0 K, and includes the dipolar energy. We haven't tested the orbital moments against measurements.", "An element's sites are numbered as they come in the structure.", "The remaining notes are on the crystal's structure and ground state.", "r²SCAN puts the magnetic metals Cr, Fe and Co too low in energy beside many of their compounds, so one that has been made can seem unstable, most of all where that element is among its competing phases.", "r²SCAN can give a metal moments that are too large, or that the real one lacks, and can choose the wrong order."], "caution": "Some of these results are doubtful; see the notes after them.", "structure": {"cell": {"a": 4.343, "b": 4.054, "c": 6.588, "beta": 109.35}, "sites": [["Fe", "2e", 0.2388, 0.25, 0.3059], ["Ni", "2e", 0.0333, 0.25, 0.8998], ["Ni", "2e", 0.4304, 0.25, 0.7006], ["Ni", "2e", 0.8369, 0.25, 0.4987], ["Cu", "2e", 0.6355, 0.25, 0.0993]], "relaxed_in": "r²SCAN", "starting_structure": "a calculated one from the Alexandria database"}, "values": {"anisotropy_constant_MJ_per_m3": 0.088, "anisotropy_energy_meV_per_magnetic_atom": 0.0076, "easy_axis": "b", "hard_axis": "[1 0 −4]", "direction_is_clear_of_the_k_point_error": false, "spin_magnetisation_T": 1.0, "orbital_moments_μB": {"spins along b": {"Fe": 0.055, "Ni1": 0.056, "Ni2": 0.051, "Ni3": 0.044, "Cu": 0.002}, "spins along [1 0 0.31]": {"Fe": 0.053, "Ni1": 0.042, "Ni2": 0.049, "Ni3": 0.039, "Cu": 0.003}}}, "ground_state": {"method": "r²SCAN", "program": "dft", "energy_above_hull_meV_per_atom": 96, "magnetic_order": "ferromagnetic"}, "notes_on_the_results": {"notes": ["Spin–orbit coupling is added to the collinear state by second variation. In r²SCAN the spin moments within atomic spheres are Fe 3.10, Ni1 0.58, Ni2 0.69, Ni3 0.64, Cu 0.03 μB. The magnetic atoms are taken to be those of Fe, Ni1, Ni2 and Ni3.", "The easiest direction comes out as b. Spins along [1 0 0.31] cost 0.0076 meV per magnetic atom more, and along [1 0 −4], the hardest, 0.0769. The barrier between the first two is K = 0.088 MJ/m³, to within about 0.054 from the k-points and how they are summed. K is too near its error, so which direction is easier isn't settled.", "In meV per magnetic atom, the energy along [1 0 0.31] less that along b is made of +0.0073 from spin–orbit coupling in second variation with smearing, −0.0039 from removing the smearing and +0.0041 from the dipolar fields between the atoms (without a sample's shape). Half the change in each element's spin–orbit energy is Fe −0.0104, Ni +0.0276, Cu −0.0101. That splits what two elements cause together equally between them, and would add up to the first part if second order were exact. The shares leave out what removing the smearing adds, so they are at best a rough guide to which element causes the anisotropy.", "Orbital moments are means over a site's atoms, projected on orthogonalised (Löwdin) atomic orbitals, in second variation, and positive where parallel to the atom's spin.", "The anisotropy field 2|K|/M would be 0.222 T and the hardness 0.33, but no field, magnetic hardness or energy product is given as a value, since K's sign isn't settled.", "The elements' parts nearly cancel, so second variation may be far off a self-consistent result.", "The dipolar part is summed over the spin density of the run without spin–orbit coupling. It leaves out each atom's field on itself, taking an atom to be all the points that lie nearest to it. With touching spheres as the atoms, it would be +0.0040 meV per magnetic atom, in place of +0.0041.", "In its projected form, r²SCAN sees the spin density only along the direction that is being tested, so a tilt of the spins away from that direction has no exchange field.", "The finest k-mesh has 2,592 points. The directions' energies are summed on it by tetrahedra, which have no smearing but converge more slowly with the k-mesh. The density, the spin and orbital moments and the elements' shares have a Gaussian smearing of 0.1 eV. The PAW data and the cutoff, of 561 eV, are the defaults of the DFT code."]}, "run_times": {"this_property": ["r²SCAN single point (10 atoms, 324 k-points, spin-polarised): 54 s on 8 vCPUs (Intel Xeon).", "NumPy and SciPy, dipolar sum over the spin density: 6 s on 8 vCPUs (Intel Xeon).", "r²SCAN single point with force-theorem magnetic anisotropy, continued from the converged state (10 atoms, 324 k-points, 2,592-point k-mesh for the non-self-consistent bands, spin-polarised): 9.2 min on 8 vCPUs (Intel Xeon).", "Together these used 81 vCPU-minutes."]}}